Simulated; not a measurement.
{"formula": "Zn4As2P", "space_group": "Fd-3m", "property": "optical response and colour of a metal", "method": {"name": "r²SCAN", "program": "dft", "known_error": "In our tests on 21 metals, its reflectance near 633 nm missed the measured one by 4 percentage points in the median, but by 19 to 28 in copper, TiN and AuAl₂, and in an earlier test by 38 in VN."}, "notes": ["The spectrum is that of independent particles, without local fields or spin–orbit coupling. The free electrons' damping isn't calculated, but taken as 0.1 eV. The transitions between bands are smeared by 0.1 eV, and their lifetimes, which would smooth peaks and dips, are left out.", "A reflectance is a flat surface's at normal incidence, and the colour is that of its mirror reflection in daylight. They and ε are means over polarisations. The film is free-standing and has that mean ε, and the sunlight is AM1.5G. The sphere is far smaller than the wavelength, and a value for a range is a mean over photon energy. The dip is the lowest clear local minimum from 390 to 750 nm, and its place is only rough.", "The lowest plasmon is taken as the first energy at which ε₁ rises through zero with an ε₂ under 2, or under 5 if that zero is sharp. The strongest peak of energy loss can lie far higher. Over 8 eV ε₁ often grazes zero, so the plasmon can be many eV wide, and another zero could have counted. Its energy hasn't been tested against measurement."], "values": {"unscreened_plasma_energy_of_free_electrons_eV": 3.12, "lowest_plasmon_eV": 15.66, "interband_onset_eV": null, "reflectance_percent": {"450 nm": 37, "550 nm": 30, "633 nm": 27, "650 nm": 28}, "permittivity_at_633_nm": {"ε1": 5.0, "ε2": 6.0}, "dip_in_reflectance": {"wavelength_nm": 600, "reflectance_percent": 26}, "interband_ε2": {"0.5 eV": 1.2, "0.75 eV": 7.8, "1 eV": 20, "1.25 eV": 20, "1.5 eV": 10, "2 eV": 5.4, "3 eV": 12, "5 eV": 11}, "colour_CIELAB": {"L*": 62, "a*": -2, "b*": -10, "C*": 10}, "sunlight_absorbed_by_an_opaque_piece_percent": 60, "daylight_through_a_10_nm_film_percent": 52, "absorption_of_a_small_sphere_in_water_um2_per_um3": {"400 to 700 nm": 9.3, "700 to 1350 nm": 9.1}, "mean_interband_ε2_from_800_to_2500_nm": 13}, "structure": {"origin_choice": 2, "cell": {"a": 10.36}, "sites": [["Zn", "32e", 0.2459, 0.2459, 0.2459], ["As", "16c", 0, 0, 0], ["P", "8b", 0.375, 0.375, 0.375]], "relaxed_in": "r²SCAN", "starting_structure": "a calculated one from the Alexandria database"}, "ground_state": {"method": "r²SCAN", "program": "dft", "energy_above_hull_meV_per_atom": 97, "magnetic_order": "none"}, "notes_on_the_results": {"notes": ["The mean ε₁ first rises through zero at 0.65 eV, but with an ε₂ of 7.2 that is too damped to count as a plasmon. The lowest zero that is sharp, or has little loss, is the plasmon at 15.66 eV.", "Up to 8 eV, the mean ε₂ of the transitions between bands has local peaks of 24 at 1.1 eV and 20 at 4.4 eV. It is already over 1 at 0.3 eV, the lowest energy that is looked at, so no onset is given. A clear window, in which it stays under 1 just above the plasmon, is looked for only where the plasmon lies under 5 eV.", "Between 0.5 and 5 eV, a small sphere of it in water absorbs with its most prominent peak at 1.60 eV, where its cross-section for each volume is 15 μm² per μm³ and ε is 1.7 + 8.5i. By 5 eV that cross-section has risen further, to 45. The sphere's plasmon needs ε₁ near −3.5 and a small ε₂."]}, "run_times": {"this_property": ["r²SCAN single point with independent-particle optics (14 atoms, 6×6×6 k-mesh, 164 bands, k·p interpolation between the k-points): 75 s on 4 vCPUs (Intel Xeon)."]}}